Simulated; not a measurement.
{"property": "adsorption energy beyond DFT", "adsorbate": "RuO4", "adsorbate_name": "ruthenium tetroxide", "adsorbate_formula": "O4Ru", "surface": "bare TiN(100)", "series": ["Adsorption of compounds of Ru on bare TiN(100), changing the ligands", "Adsorption of RuO4 on the bare (100) faces of cubic nitrides and carbides, changing the compound", "Adsorption of RuO4 on the metals, nitrides and oxides that meet in selective deposition, changing the surface"], "definition": "The energy of the slab with one adsorbate, less those of the relaxed clean slab and the free adsorbate, so that a negative one means binding. It has no zero-point, thermal or spin–orbit term.", "slab": "The slab was cut from the bulk crystal, with 4 atomic layers. The lowest 2 are held at the bulk's places. Its cell has 52 Ti and 52 N, and one adsorbate on one side, which is 0.86 per nm².", "structures": "A value beyond DFT is from single points on r²SCAN+rVV10's lattice and structures, and not at its own minimum. The structure with the adsorbate is the lowest found in which it stays whole, from poses that learned potentials proposed. 4 of its O are each bonded to 1 Ti of the surface; its Ru is bonded to 1 N of the surface.", "methods": {"RPA": "Exact exchange and the RPA's correlation on PBEsol's orbitals, with PAW, cutoffs of 570 eV for the orbitals and 200 eV for the response, and the DFT code's own corrections for that cutoff and for the mesh. It takes the whole slab, without spin, in a cell 22 Å high, with a shifted 2×2 mesh, and the free adsorbate in a box. The slab has Fermi–Dirac smearing of 0.1 eV.", "the functionals": "Plane-wave PAW DFT, with a dipole correction and Gaussian smearing of 0.2 eV, extrapolated to none. r²SCAN+rVV10 relaxed the slabs at a cutoff of 570 eV with a shifted 2×2 mesh, and their energies are single points with a Γ-centred 3×3 mesh. rev-vdW-DF2 and vdW-DF2 each relaxed the lowest structure and its references again, with no search of its own (so a looser form may be lower in it) and with the slab scaled to its own lattice, at 510 eV (570 for vdW-DF2). The free adsorbate is in a box, at Γ with 0.01 eV of smearing. The DFT code's cutoffs are the middle of a smooth edge, and its single points have its search for lower electronic states. The slab's runs have no spin, and that with the adsorbate was tested for a magnetic state."}, "known_errors": {"beyond DFT": "This sort of face and adsorbate is unchecked against measurements. In tests of convergence alone, a finer mesh or a higher response cutoff moved the RPA by 0.01 eV (1%) on average.", "the functionals": "Against 5 measured energies of small molecules on RuO₂, IrO₂ and TiN, r²SCAN+rVV10 failed our check. It missed them by 0.47 eV on average (41% of their mean), mostly binding too strongly. The other methods' errors in the energies were 31% in rev-vdW-DF2, 17% in vdW-DF2 and 36% in RPBE. None of those adsorbates had Ru. Against the RPA on its own structures, on Cu, Ru, Mo and TiN, r²SCAN+rVV10 bound molecules more strongly by 0.42 eV on average (44%, in 38 cases), and atoms and radicals by 0.45 eV (12%, in 17). rev-vdW-DF2 did so by 21% and 13%. In 70 random cases, two searches that were at least as thorough as this one differed by over 0.05 eV in five (by up to 1.2 eV, or about 50%), and in a sixth only one of them found a minimum with the molecule whole. So a lower structure is missed in a few per cent or more. In 25 cases, 1.3 to 2 times the area moved the energy by 0.02 eV on average (1%), and 0.19 at most. On ten metallic faces two more held layers moved CO's and O's energies by 0.06 eV on average (2%), and by 0.13 at most. "}, "doubts": ["Some of these results are doubtful; see the notes after them."], "adsorption_energy_eV": {"RPA": -8.14, "r²SCAN+rVV10": -8.75, "rev-vdW-DF2": -7.29, "vdW-DF2": -8.0}, "agreement": "All the methods agree on the sign.", "structure": {"about": "In Å, from the slab's nearest atom, with z along the outward normal.", "cell_ang": [[10.77, 0.0, 0.0], [0.0, 10.77, 0.0], [0.0, 0.0, 23.0]], "adsorbate": ["Ru -0.43 2.14 1.60", "O 1.57 2.54 1.73", "O -0.84 4.14 1.73", "O -0.02 0.14 1.73", "O -2.43 1.73 1.73"], "nearest_atoms_of_the_slab": ["Ti 0.00 0.00 0.00", "Ti -2.56 1.70 0.00", "Ti 1.70 2.56 0.00", "Ti -0.86 4.26 0.00", "N -0.43 2.13 -0.38", "N 1.25 4.65 -0.38", "N 2.09 0.46 -0.38", "N -2.95 3.81 -0.38", "N -2.11 -0.39 -0.38", "N -1.26 6.29 -0.34", "N 3.73 2.96 -0.34", "N -4.59 1.30 -0.34", "N 0.40 -2.02 -0.34", "Ti 0.82 6.69 -0.47", "Ti -4.99 3.39 -0.47", "Ti -3.35 5.87 -0.47", "Ti 3.31 5.05 -0.47", "Ti 4.13 0.88 -0.47", "Ti -1.68 -2.42 -0.47", "Ti 2.49 -1.60 -0.47", "Ti -4.17 -0.78 -0.47"]}, "notes_on_the_results": {"doubts": ["The RPA's value includes a correction of -0.29 eV for its mesh, which may be too coarse.", "It counts as whole, but has 4 Ru–O bonds stretched by over 18%, and so has gone part of the way to a reaction."]}, "run_times": ["the RPA on PBEsol's orbitals, in the DFT code, 2 runs (104 to 109 atoms): 227 to 240 s each on one H100.", "the RPA on PBEsol's orbitals, for the free adsorbate, in the DFT code (5 atoms): 15 s on one H200."]}